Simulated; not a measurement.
{"series": "Selective deposition: a molecule's loss from a layer of SiMe₂(NMe₂)₂ [bis(dimethylamino)dimethylsilane] on each surface, by NH₃ [ammonia]", "what_changes": "the surface", "about": "These values are gathered from the members' own records, and the series may have further members that aren't given here. A pair of members is compared in the methods that have both. The methods disagree on it if two put it in opposite orders, each by more than any stated margin, and it's otherwise too close to tell if one is within that margin. Signs are counted likewise. A percentage is null where the mean size is within the margin. Agreement between methods doesn't show that they're right.", "quantities": [{"quantity": "the energy of the fastest reaction's top, from the reactants, in eV", "methods_and_checks": ["Each member is the first loss from one small, full layer, of a molecule from its better-held half (or of the nearest pairs, for a disulfide). A molecule's going back as it came is left out of the losses by heat. Which sorts were searched depends on what lies near those molecules, such as a proton of the face's, so a difference between members may be their packings' doing. A lower path, or another reaction altogether, may exist. Plane-wave PAW DFT on slabs in the DFT code. Learned potentials proposed the structures, r²SCAN+rVV10 converged them, and any other method is a single point on those. Energies have no zero-point terms. The fastest of the searched reactions is taken for each member, by transition-state theory at 250 °C and 10 Pa, so its sort can change along the series. No rate can exceed the gas's collisions with a site. A star marks what is bound to the surface, and an amorphous face is one small patch, whose sites may not be typical. A product can fall back until its by-product leaves, or until a further step uses it up, which is assumed to take a second. An H atom that splits off an arriving molecule on a metal is assumed not to return. This method's transition states missed our check against measurements: r²SCAN+rVV10 put 18 of 19, mostly of small molecules on silicon and metals, lower against the gas than experiments do, and was off by 0.38 eV on average (76% of their mean size, or 3.7 decades in a rate at 250 °C), and rev-vdW-DF2 by 0.30 eV (59%). A second check judged r²SCAN+rVV10's mean errors by pass marks that we fixed beforehand. Its measurements are mostly of small molecules, and its desorptions mostly of weakly bound ones, near 200 K. The 55 free-energy barriers to desorption from metals were 22% off, mostly too high, which passes, but is no better than guessing one value for all (rev-vdW-DF2 was 30% off, mostly too low, and misses). Without Au and Ag r²SCAN+rVV10's error is 32%, which would miss. The 31 on bare oxides and graphite were 18% off, which passes (rev-vdW-DF2 was 29% off, and misses). The 20 prefactors of desorption were 1.5 decades off, mostly too high, which only just passes, but is no better than guessing one value for all. The 16 free-energy barriers to a first reaction on metals were 26% off, mostly too low, which misses (rev-vdW-DF2 was 26% off, mostly too low, and misses). The 14 free-energy barriers to a layer's decomposition on metals were 51% off, mostly too high, which misses, and is no better than guessing one value for all (rev-vdW-DF2 was 50% off, and misses). The worst was four times too high, in a perfect layer that left its fragments no free site, and 3 more layers gave no value. The 10 chances that a precursor reacts at a collision were 4.2 decades off, too high in 8, which misses, and is no better than guessing one value for all (rev-vdW-DF2 was 4.0 decades off, too high in 8, and misses). About half of those references are our estimates from the dose that saturates a face, whereas the calculation is for its best site. The 12 chances that H₂ or CH₄ reacts at a collision with a metal were 1.6 decades off, too high in 12, which passes (rev-vdW-DF2 was 1.0 decades off, too high in 10, and passes). The 43 full layers' densities were 27% off, which misses. On metals the outcome was right for 42 of 43 molecules that react on heating, and 18 of 27 that leave whole, which misses. Another 5 of its slowest cases hadn't ended. No rate was checked for a precursor of Mo, Ru or Hf, on a native oxide, or for any precursor on a layer. These are calculated steps on ideal slabs, and no forecast of whether or where a film grows, even where the methods agree. A rule that we built on such steps called 22 of 50 published cases of selective deposition rightly (44%), where always saying “no selectivity” gets 25."], "members": [{"member": "amorphous SiO₂ with 4.1 OH per nm²", "note": "C₄H₁₂NSi* + NH₃ → C₄H₁₄N₂Si + H*. The layer is crowded, in that its weakest molecule gains 0.5 eV less than a lone one in r²SCAN+rVV10. Any one molecule's loss can relieve that, so a fast loss may only thin the layer.", "r²SCAN+rVV10": 0.95, "rev-vdW-DF2": 0.9, "optB88-vdW": 0.89, "HSE06-D3(BJ)": 1.01, "ωB97M-V": 1.0}, {"member": "bare Ru(0001)", "note": "C₆H₁₇N₂Si* + NH₃ → SiMe₂(NMe₂)₂ + NH₂*. In r²SCAN+rVV10 its products lie 0.22 eV above that top, which can matter more to its rate. Its cell is the wider one. The layer is crowded, in that its weakest molecule gains 1.4 eV less than a lone one in r²SCAN+rVV10. Any one molecule's loss can relieve that, so a fast loss may only thin the layer. ", "r²SCAN+rVV10": 0.61, "rev-vdW-DF2": 0.7, "optB88-vdW": 0.7}, {"member": "methylated amorphous SiO₂ (a model of SiOCH), with 2.8 Si–CH₃ and 1.4 OH per nm²", "note": "C₄H₁₂NSi* + NH₃ → C₄H₁₄N₂Si + H*.", "r²SCAN+rVV10": 1.1, "rev-vdW-DF2": 1.04, "optB88-vdW": 1.04, "HSE06-D3(BJ)": 1.16, "ωB97M-V": 1.14}]}, {"quantity": "the fastest reaction's barrier from the bound molecule, in eV"}, {"quantity": "the fastest reaction's effective free-energy barrier G at 250 °C and 10 Pa, in eV, such that its rate for a site is (kT/h) exp(−G/kT)"}]}